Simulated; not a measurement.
{"series": "TiCpCl3* → Ti(cyclo[CCHCHCHCH])Cl3* + H* (Cp is cyclopentadienyl, C5H5) on Al₃Ti(110)", "what_changes": "the layer that covers the face", "about": "These values are gathered from the members' own records, and the series may have further members that aren't given here. A pair of members is compared in the methods that have both. The methods disagree on it if two put it in opposite orders, each by more than any stated margin, and it's otherwise too close to tell if one is within that margin. Signs are counted likewise. A percentage is null where the mean size is within the margin. Agreement between methods doesn't show that they're right.", "quantities": [{"quantity": "the top above the free molecule, in eV", "methods_and_checks": ["Plane-wave PAW DFT. rev-vdW-DF2 made the structures and vibrations, from starts that learned potentials proposed, and r²SCAN+rVV10, optB88-vdW and RPBE are single points on those structures. optB88-vdW is close kin to rev-vdW-DF2, so their agreement shows little. RPBE has no dispersion, so it binds large fragments too weakly, to the slab and to each other. A star marks what is adsorbed. Energies are electronic, with no zero-point energy unless they say so. PET-MAD ran with D3 dispersion. A covered cell keeps its whole layer, and no barrier to getting through that is counted. Against 15 barriers of small molecules on Ru, Rh, Ir and NiAl, derived from measurements (three are those of functionals that match molecular beams, one of them RPBE), the mean absolute error was 0.41 eV (46% of the mean size) in rev-vdW-DF2, 0.50 (55%) in r²SCAN+rVV10, 0.35 (39%) in optB88-vdW and 0.16 (18%) in RPBE. On average rev-vdW-DF2 put the 7 from the gas 0.56 eV (77%) too low, the 5 splittings on the surface 0.29 eV (31%) too low and the 3 recombinations 0.28 eV (22%) too high. In rev-vdW-DF2, 29 differences between them of over 0.2 eV (0.87 on average) were 58% off, and 86% had the right sign. So rev-vdW-DF2 missed our pass mark (0.2 eV and 25%, with differences under 50% off and 85% right in sign). RPBE met it. Trends between faces are barely tested. No measured case had a halogen, a precursor or a large ligand, or was on Mo or a silicide. That check is of clean faces. Among spectators only two values were checked, water's binding among O on Ru and CO's barrier to burning among O on Rh (with 0.44 of a layer, against the measured 0.5), and the mean absolute error was 0.18 eV (20% of the mean size) in rev-vdW-DF2, 0.33 (37%) in r²SCAN+rVV10, 0.18 (21%) in optB88-vdW and 0.27 (30%) in RPBE. These are too few for a pass."], "members": [{"member": "none", "rev-vdW-DF2": 0.08, "r²SCAN+rVV10": -0.09, "optB88-vdW": 0.07, "RPBE": 1.58}, {"member": "CH3CH(CH2)CH3*, 4 in the cell, or 2.9 a nm² (CH3CH(CH2)CH3 is isobutyl, C4H9)", "note": "Its own record lists doubts. ", "rev-vdW-DF2": 0.24, "r²SCAN+rVV10": 0.06, "optB88-vdW": 0.12, "RPBE": 2.96}, {"member": "C2H5*, 7 in the cell, or 5.0 a nm²", "note": "Its own record lists doubts. ", "rev-vdW-DF2": 1.92, "r²SCAN+rVV10": 1.79, "optB88-vdW": 1.78, "RPBE": 4.27}, {"member": "CH3*, 10 in the cell, or 7.1 a nm²", "note": "Its own record lists doubts. ", "rev-vdW-DF2": 1.65, "r²SCAN+rVV10": 1.63, "optB88-vdW": 1.68, "RPBE": 4.08}, {"member": "Cl*, 12 in the cell, or 8.6 a nm²", "note": "Its own record lists doubts. ", "rev-vdW-DF2": 1.52, "r²SCAN+rVV10": 1.54, "optB88-vdW": 1.4, "RPBE": 3.74}, {"member": "Al*, 24 in the cell, or 17.1 a nm²", "note": "Its own record lists doubts.", "rev-vdW-DF2": 0.05, "r²SCAN+rVV10": 0.21, "optB88-vdW": -0.1, "RPBE": 1.38}, {"member": "H*, 24 in the cell, or 17.1 a nm²", "note": "Its own record lists doubts. ", "rev-vdW-DF2": 0.11, "r²SCAN+rVV10": -0.06, "optB88-vdW": -0.02, "RPBE": 1.59}, {"member": "Ti*, 25 in the cell, or 17.9 a nm²", "note": "On the lowest proposed path DFT couldn't converge this step's saddle, so the barrier is only an estimate, which may be too high or too low. Its own record lists doubts. ", "rev-vdW-DF2": -5.23, "r²SCAN+rVV10": -5.52, "optB88-vdW": -5.13, "RPBE": -2.93}], "agreement": {"margin": 0.05, "all methods but RPBE": {"on_each_member's_sign": {"agree": 5, "disagree": 3}, "on_each_pair's_order": {"agree": 23, "disagree": 3, "too_close_to_tell": 2}}, "all methods": {"on_each_member's_sign": {"agree": 5, "disagree": 3}, "on_each_pair's_order": {"agree": 23, "disagree": 3, "too_close_to_tell": 2}}, "r²SCAN+rVV10 against rev-vdW-DF2": {"on_each_member's_sign": {"agree": 5, "disagree": 2, "too_close_to_tell": 1}, "on_each_pair's_order": {"agree": 24, "disagree": 2, "too_close_to_tell": 2}, "mean_difference": -0.0975, "mean_absolute_difference_as_percent_of_the_mean_size": 10.6, "mean_absolute_difference_in_changes_between_members_as_percent_of_their_mean_size": 7.4}, "optB88-vdW against rev-vdW-DF2": {"on_each_member's_sign": {"agree": 6, "disagree": 0, "too_close_to_tell": 2}, "on_each_pair's_order": {"agree": 25, "disagree": 0, "too_close_to_tell": 3}, "mean_difference": -0.0675, "mean_absolute_difference_as_percent_of_the_mean_size": 7.4, "mean_absolute_difference_in_changes_between_members_as_percent_of_their_mean_size": 4.7}, "RPBE against rev-vdW-DF2": {"on_each_member's_sign": {"agree": 7, "disagree": 0, "too_close_to_tell": 1}, "on_each_pair's_order": {"agree": 26, "disagree": 0, "too_close_to_tell": 2}, "mean_difference": 2.04, "mean_absolute_difference_as_percent_of_the_mean_size": 151.2, "mean_absolute_difference_in_changes_between_members_as_percent_of_their_mean_size": 27.4}}}]}